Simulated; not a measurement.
{"formula": "RbBa4Sb3O", "space_group": "I4/mcm", "property": "shifts of the vibrations at Γ with pressure", "method": {"name": "harmonic modes at Γ, from force constants by displacements in r²SCAN+rVV10, in cells with 2% less and more volume, with the shape and atoms relaxed", "program": "The DFT code, with our own scripts for the modes and their slopes", "known_error": "In our tests on 14 insulators without moments, half of 62 measured slopes, all under 10 cm⁻¹ per GPa, were met within 0.4, and nine in ten within 1.1."}, "notes": ["A Grüneisen parameter is −d ln ν/d ln V, and a slope is that times the frequency over the bulk modulus, both at zero pressure and 0 K.", "Under 50 cm⁻¹ neither a Grüneisen parameter nor a slope counts as a value, since a small error in the forces can change them much.", "In our tests, two codes' Grüneisen parameters differed by up to 0.15 for lines above 170 cm⁻¹, and mostly by up to 0.4 for those from 90 to 150, and none under 90 was compared. For a line near 90 cm⁻¹ that pressure softens fast, they were −5.9 and −4.4.", "Polar modes are taken at their transverse frequencies.", "The values leave out spin–orbit coupling.", "The remaining notes are on the crystal's structure and ground state.", "Without spin–orbit coupling, a narrow gap in r²SCAN+rVV10 of a compound of Sb, Te, Hg or Tl can be too wide as well as too narrow."], "values": {"highest_mode_slope_cm-1_per_GPa": 4.0, "highest_mode_gruneisen_parameter": 0.38, "least_gruneisen_parameter_of_modes_from_50_cm-1": 0.1, "modes": [{"frequency_cm-1": 42, "symmetry": "A1u", "allowed_in": "neither Raman nor infrared", "gruneisen_parameter": null, "slope_cm-1_per_GPa": null, "kinetic_energy_and_motion": "Rb 91%"}, {"frequency_cm-1": 48, "symmetry": "Eg", "allowed_in": "Raman", "gruneisen_parameter": null, "slope_cm-1_per_GPa": null, "kinetic_energy_and_motion": "Ba 87%"}, {"frequency_cm-1": 49, "symmetry": "A2u", "allowed_in": "infrared", "gruneisen_parameter": null, "slope_cm-1_per_GPa": null, "kinetic_energy_and_motion": "Rb 84%"}, {"frequency_cm-1": 49, "symmetry": "Eu", "allowed_in": "infrared", "gruneisen_parameter": null, "slope_cm-1_per_GPa": null, "kinetic_energy_and_motion": "Sb 52%, Ba 35%"}, {"frequency_cm-1": 54, "symmetry": "B1u", "allowed_in": "neither Raman nor infrared", "gruneisen_parameter": 0.5, "slope_cm-1_per_GPa": 0.9, "kinetic_energy_and_motion": "Sb 51%, Ba 49%"}, {"frequency_cm-1": 57, "symmetry": "B2u", "allowed_in": "neither Raman nor infrared", "gruneisen_parameter": 2.1, "slope_cm-1_per_GPa": 4.2, "kinetic_energy_and_motion": "Ba 100%"}, {"frequency_cm-1": 59, "symmetry": "Eu", "allowed_in": "infrared", "gruneisen_parameter": 1.9, "slope_cm-1_per_GPa": 4.0, "kinetic_energy_and_motion": "Sb 46%, Ba 40%"}, {"frequency_cm-1": 59, "symmetry": "A2g", "allowed_in": "neither Raman nor infrared", "gruneisen_parameter": 0.1, "slope_cm-1_per_GPa": 0.3, "kinetic_energy_and_motion": "Ba 57%, Sb 43%"}, {"frequency_cm-1": 62, "symmetry": "B1g", "allowed_in": "Raman", "gruneisen_parameter": 1.4, "slope_cm-1_per_GPa": 3.2, "kinetic_energy_and_motion": "Ba 91%"}, {"frequency_cm-1": 65, "symmetry": "B2g", "allowed_in": "Raman", "gruneisen_parameter": 1.2, "slope_cm-1_per_GPa": 2.7, "kinetic_energy_and_motion": "Ba 97%"}, {"frequency_cm-1": 69, "symmetry": "A2g", "allowed_in": "neither Raman nor infrared", "gruneisen_parameter": 2.3, "slope_cm-1_per_GPa": 5.6, "kinetic_energy_and_motion": "Sb 83%, Ba 17%"}, {"frequency_cm-1": 71, "symmetry": "Eg", "allowed_in": "Raman", "gruneisen_parameter": 1.1, "slope_cm-1_per_GPa": 2.8, "kinetic_energy_and_motion": "Ba 95%"}, {"frequency_cm-1": 74, "symmetry": "A2u", "allowed_in": "infrared", "gruneisen_parameter": 1.0, "slope_cm-1_per_GPa": 2.7, "kinetic_energy_and_motion": "Sb 74%, Ba 22%"}, {"frequency_cm-1": 79, "symmetry": "Eu", "allowed_in": "infrared", "gruneisen_parameter": 1.3, "slope_cm-1_per_GPa": 3.7, "kinetic_energy_and_motion": "Ba 41%, Rb 37%, Sb 22%"}, {"frequency_cm-1": 81, "symmetry": "A2u", "allowed_in": "infrared", "gruneisen_parameter": 1.1, "slope_cm-1_per_GPa": 3.2, "kinetic_energy_and_motion": "Ba 60%, Sb 34%"}, {"frequency_cm-1": 81, "symmetry": "A2g", "allowed_in": "neither Raman nor infrared", "gruneisen_parameter": 1.9, "slope_cm-1_per_GPa": 5.6, "kinetic_energy_and_motion": "Sb 74%, Ba 26%"}, {"frequency_cm-1": 83, "symmetry": "Eg", "allowed_in": "Raman", "gruneisen_parameter": 1.6, "slope_cm-1_per_GPa": 4.8, "kinetic_energy_and_motion": "Sb 87%"}, {"frequency_cm-1": 83, "symmetry": "Eu", "allowed_in": "infrared", "gruneisen_parameter": 1.2, "slope_cm-1_per_GPa": 3.5, "kinetic_energy_and_motion": "Sb 56%, Ba 37%"}, {"frequency_cm-1": 89, "symmetry": "B1g", "allowed_in": "Raman", "gruneisen_parameter": 1.3, "slope_cm-1_per_GPa": 4.2, "kinetic_energy_and_motion": "Sb 91%"}, {"frequency_cm-1": 93, "symmetry": "Eg", "allowed_in": "Raman", "gruneisen_parameter": 1.1, "slope_cm-1_per_GPa": 3.6, "kinetic_energy_and_motion": "Sb 89%"}, {"frequency_cm-1": 95, "symmetry": "Eu", "allowed_in": "infrared", "gruneisen_parameter": 1.8, "slope_cm-1_per_GPa": 6.2, "kinetic_energy_and_motion": "Ba 39%, Sb 37%, Rb 24%"}, {"frequency_cm-1": 99, "symmetry": "A1u", "allowed_in": "neither Raman nor infrared", "gruneisen_parameter": 1.1, "slope_cm-1_per_GPa": 3.9, "kinetic_energy_and_motion": "Ba 91%"}, {"frequency_cm-1": 100, "symmetry": "Eg", "allowed_in": "Raman", "gruneisen_parameter": 1.5, "slope_cm-1_per_GPa": 5.5, "kinetic_energy_and_motion": "Ba 90%"}, {"frequency_cm-1": 106, "symmetry": "Eu", "allowed_in": "infrared", "gruneisen_parameter": 1.6, "slope_cm-1_per_GPa": 5.9, "kinetic_energy_and_motion": "Rb 54%, Ba 39%"}, {"frequency_cm-1": 108, "symmetry": "A2u", "allowed_in": "infrared", "gruneisen_parameter": 0.9, "slope_cm-1_per_GPa": 3.7, "kinetic_energy_and_motion": "Ba 54%, Sb 45%"}, {"frequency_cm-1": 110, "symmetry": "B1u", "allowed_in": "neither Raman nor infrared", "gruneisen_parameter": 1.0, "slope_cm-1_per_GPa": 4.0, "kinetic_energy_and_motion": "Ba 51%, Sb 49%"}, {"frequency_cm-1": 111, "symmetry": "A1g", "allowed_in": "Raman", "gruneisen_parameter": 0.7, "slope_cm-1_per_GPa": 2.7, "kinetic_energy_and_motion": "Ba 98%"}, {"frequency_cm-1": 118, "symmetry": "Eu", "allowed_in": "infrared", "gruneisen_parameter": 1.6, "slope_cm-1_per_GPa": 6.9, "kinetic_energy_and_motion": "Sb 44%, Rb 43%"}, {"frequency_cm-1": 120, "symmetry": "B2g", "allowed_in": "Raman", "gruneisen_parameter": 0.7, "slope_cm-1_per_GPa": 2.9, "kinetic_energy_and_motion": "Ba 98%"}, {"frequency_cm-1": 130, "symmetry": "A1g", "allowed_in": "Raman", "gruneisen_parameter": 0.5, "slope_cm-1_per_GPa": 2.4, "kinetic_energy_and_motion": "Ba 100%"}, {"frequency_cm-1": 135, "symmetry": "B1u", "allowed_in": "neither Raman nor infrared", "gruneisen_parameter": 0.6, "slope_cm-1_per_GPa": 2.9, "kinetic_energy_and_motion": "Ba 100%"}, {"frequency_cm-1": 167, "symmetry": "A1g", "allowed_in": "Raman", "gruneisen_parameter": 0.9, "slope_cm-1_per_GPa": 5.3, "kinetic_energy_and_motion": "Sb 98%"}, {"frequency_cm-1": 167, "symmetry": "B2g", "allowed_in": "Raman", "gruneisen_parameter": 0.9, "slope_cm-1_per_GPa": 5.3, "kinetic_energy_and_motion": "Sb 97%"}, {"frequency_cm-1": 268, "symmetry": "Eu", "allowed_in": "infrared", "gruneisen_parameter": 0.37, "slope_cm-1_per_GPa": 3.6, "kinetic_energy_and_motion": "O 96%; stretches Ba–O"}, {"frequency_cm-1": 272, "symmetry": "Eg", "allowed_in": "Raman", "gruneisen_parameter": 0.43, "slope_cm-1_per_GPa": 4.2, "kinetic_energy_and_motion": "O 94%; stretches Ba–O"}, {"frequency_cm-1": 287, "symmetry": "A2u", "allowed_in": "infrared", "gruneisen_parameter": 0.42, "slope_cm-1_per_GPa": 4.2, "kinetic_energy_and_motion": "O 96%; stretches Ba–O"}, {"frequency_cm-1": 296, "symmetry": "B2g", "allowed_in": "Raman", "gruneisen_parameter": 0.38, "slope_cm-1_per_GPa": 4.0, "kinetic_energy_and_motion": "O 98%; stretches Ba–O"}], "bulk_modulus_GPa": 28, "percent_change_of_axes_for_1_percent_of_volume": {"a": 0.33, "c": 0.34}}, "structure": {"cell": {"a": 8.954, "c": 16.461}, "sites": [["Rb", "4c", 0, 0, 0], ["Ba", "16l", 0.1577, 0.6577, 0.1549], ["Sb", "4a", 0, 0, 0.25], ["Sb", "8h", 0.3863, 0.8863, 0], ["O", "4b", 0, 0.5, 0.25]], "relaxed_in": "r²SCAN+rVV10", "starting_structure": "a calculated one from the Materials Project"}, "ground_state": {"method": "r²SCAN+rVV10", "program": "dft", "energy_above_hull_meV_per_atom": 0, "magnetic_order": "none"}, "notes_on_the_results": {"notes": ["A separate calculation of its harmonic spectrum, by frozen waves, found no imaginary mode at its own wavevectors."]}, "run_times": {"this_property": ["r²SCAN+rVV10 relaxation in a fixed cell, 5 runs (18 atoms, 75 k-points): from 13 s (1 step) to 27 s (4 steps) on 16 vCPUs (AMD EPYC), summing to 1.7 min.", "r²SCAN+rVV10 finite-difference Γ-point phonons with their ground state, 4 runs (18 atoms): from 4.3 min (32 k-points) to 17 min (147 k-points) on 16 vCPUs, summing to 37 min.", "Together these used 10 vCPU-hours."]}}